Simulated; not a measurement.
{"formula": "CsTlGeF6", "space_group": "P312", "property": "refractive index and optical absorption", "method": {"name": "r²SCAN by independent particles, moved to HSE06's gap, without excitons, local fields, phonons or spin–orbit coupling", "program": "dft", "known_error": "In our tests on 54 crystals with direct gaps over 1.2 eV, it missed the refractive index measured below the gap by 3% on average, while Abbe numbers were about a quarter too high, and absorption near the edge was often only half the measured."}, "notes": ["If p, d or f levels of Tl form a band edge, spin–orbit coupling mixes them, which can shrink the spread between polarisations.", "The onsets share the error of HSE06's gap. In our tests on ten halides of Tl or Pb, HSE06 without spin–orbit coupling missed the measured gap by 0.3 eV on average, either way.", "In our tests on five halides of Tl or Pb, HSE06's gap with the coupling was 0.4 to 1.0 eV narrower than the measured one.", "The remaining notes are on the crystal's structure and ground state.", "Without spin–orbit coupling, the gap in r²SCAN of a halide of Tl or Pb is typically about 10% too narrow.", "With spin–orbit coupling a gap in r²SCAN is usually too narrow, so it needn't be nearer the real one than the gap without."], "caution": "Some of these results are doubtful; see the notes after them.", "values": {"refractive_index_at_long_wavelengths": 1.49, "electronic_permittivity": 2.23, "refractive_index_at_589_nm": 1.51, "refractive_index_at_589_nm_by_polarisation": {"across c": 1.51, "along c": 1.5}, "birefringence_at_long_wavelengths": 0.014, "birefringence_at_589_nm": 0.013, "abbe_number": 46, "onset_of_direct_absorption_at_1_per_μm_eV": 6.12, "onset_above_band_gap_eV": 0.29, "onset_of_direct_absorption_at_10_per_μm_eV": 6.14, "direct_absorption_at_589_nm_per_μm": 0, "efficiency_of_an_ideal_solar_cell_0.5_μm_thick_by_direct_absorption_percent": 0.0}, "structure": {"cell": {"a": 6.399, "c": 5.514}, "sites": [["Cs", "1a", 0, 0, 0], ["Tl", "1d", "1/3", "2/3", 0.5], ["Ge", "1f", "2/3", "1/3", 0.5], ["F", "6l", 0.4346, 0.1021, 0.6881]], "relaxed_in": "r²SCAN", "starting_structure": "a calculated one from the Alexandria database"}, "ground_state": {"method": "r²SCAN", "program": "dft", "energy_above_hull_meV_per_atom": 58, "magnetic_order": "none"}, "notes_on_the_results": {"notes": ["Every transition is moved up by 0.75 eV, which makes the least direct gap 6.12 eV, as in HSE06. The band gap in HSE06 is 5.83 eV, and without phonons nothing is absorbed between the two.", "The transition across r²SCAN's least direct gap, at A, is allowed: its Kane energy 2|p|²/m is 1.65 eV, as a mean over polarisations (0.00 across c and 5.0 along c).", "Some polarisation reaches 1 per μm at 6.12 eV, and at 6.77 eV all of them do, a spread of 0.65 eV. By axis, it is first reached at 6.77 eV across c and 6.12 eV along c.", "Up to 13 eV, the mean ε₂, smoothed by 0.1 eV, has 7 peaks, of which the lowest in energy and the most prominent are 1.1 at 6.2 eV, 2.5 at 7.1 eV, 1.8 at 8.1 eV and 1.5 at 9.4 eV.", "Spin–orbit coupling, which is left out, narrows the least direct gap by 0.22 eV, and may move the onsets by as much."]}, "run_times": {"this_property": ["HSE06 single point with band energies (9 atoms, 36 k-points, bands at 5 k-points): 29 s on 16 vCPUs (Intel Xeon).", "r²SCAN single point with independent-particle optics (9 atoms, 96 k-points, 77 bands, k·p interpolation between the k-points): 57 s on 4 vCPUs (Intel Xeon).", "r²SCAN single point with independent-particle optics (9 atoms, 96 k-points, 1 k-point for the optics, 22 empty bands): 11 s on 4 vCPUs (Intel Xeon).", "Together these used 12 vCPU-minutes."]}}